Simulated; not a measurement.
{"series": "ZrO2 with 1 Si on cation sites and 1 X on cation sites, in a cell of 32 formula units, stress-free", "what_changes": "the element X", "about": "These values are gathered from the members' own records, and the series may have further members that aren't given here. A pair of members is compared in the methods that have both. The methods disagree on it if two put it in opposite orders, each by more than any stated margin, and it's otherwise too close to tell if one is within that margin. Signs are counted likewise. A percentage is null where the mean size is within the margin. Agreement between methods doesn't show that they're right.", "quantities": [{"quantity": "the monoclinic (P2₁/c) phase's energy over the polar phase's, in meV per formula unit", "methods_and_checks": ["DFT, from structures that the learned potential PET-MAD proposed. Each semilocal functional has its own relaxations, and any other method is a single point on those of r²SCAN+rVV10. The nearest checks against measurements follow, for r²SCAN+rVV10. The tetragonal phase's energy over the monoclinic's at 0 K, against the heats of that change in hot HfO2 and ZrO2: 28% too high on 2 values (mark 30%); the change is 98% off. This missed our marks. Whether the dopants with which one lab found a high remanent polarisation (Y, La, Sr, Ba, Nd, Sm and Er) favour polar over monoclinic HfO2, at 6.25%, more than those with a low one (Al, Ga, In, Mg, Co and Ni): 42 of 42 pairs go the right way. This met our marks. The order within either group wasn't tested. Which way HfO2's phases move with more Y, Sr, Ba, Mg or Ce, against experiment: 5 of 6 go the right way. This met our marks. The wrong one is Mg's."], "members": [{"member": "Ce", "r²SCAN+rVV10": -28.9, "r²SCAN": -46.9, "PBEsol": -43.0, "LDA": -27.6, "HSE06": -62.3}, {"member": "Ti", "note": "Its own record lists a doubt. The cell that is listed as the polar phase is strongly distorted, and lies 38% of the way to the tetragonal phase.", "r²SCAN": -44.6, "PBEsol": -50.5, "LDA": -38.8, "HSE06": -58.5}, {"member": "Sn", "r²SCAN+rVV10": -30.3, "r²SCAN": -47.3, "PBEsol": -44.7, "LDA": -30.8, "HSE06": -61.3}]}, {"quantity": "the tetragonal (P4₂/nmc) phase's energy over the polar phase's, in meV per formula unit", "methods_and_checks": ["DFT, from structures that the learned potential PET-MAD proposed. Each semilocal functional has its own relaxations, and any other method is a single point on those of r²SCAN+rVV10. The nearest checks against measurements follow, for r²SCAN+rVV10. The tetragonal phase's energy over the monoclinic's at 0 K, against the heats of that change in hot HfO2 and ZrO2: 28% too high on 2 values (mark 30%); the change is 98% off. This missed our marks. Whether the dopants with which one lab found a high remanent polarisation (Y, La, Sr, Ba, Nd, Sm and Er) favour polar over monoclinic HfO2, at 6.25%, more than those with a low one (Al, Ga, In, Mg, Co and Ni): 42 of 42 pairs go the right way. This met our marks. The order within either group wasn't tested. Which way HfO2's phases move with more Y, Sr, Ba, Mg or Ce, against experiment: 5 of 6 go the right way. This met our marks. The wrong one is Mg's."], "members": [{"member": "Ce", "r²SCAN+rVV10": -29.8, "r²SCAN": -24.6, "PBEsol": -23.3, "LDA": -43.6, "HSE06": -22.3}, {"member": "Ti", "note": "Its own record lists a doubt. The cell that is listed as the polar phase is strongly distorted, and lies 38% of the way to the tetragonal phase.", "r²SCAN": -11.1, "PBEsol": -14.9, "LDA": -30.5, "HSE06": -8.9}, {"member": "Sn", "r²SCAN+rVV10": -19.1, "r²SCAN": -14.9, "PBEsol": -12.9, "LDA": -28.7, "HSE06": -12.1}]}, {"quantity": "the polar phase's gap, in eV", "methods_and_checks": ["DFT, from structures that the learned potential PET-MAD proposed. Each semilocal functional has its own relaxations, and any other method is a single point on those of r²SCAN+rVV10. The gap counts a defect's level. The nearest checks against measurements follow. The HSE06 gap, against a film of Hf0.5Zr0.5O2: 6% too high on 1 value (mark 10%). This met our marks."], "members": [{"member": "Ce", "r²SCAN+rVV10": 2.32, "r²SCAN": 2.36, "PBEsol": 2.03, "LDA": 2.08, "HSE06": 3.96}, {"member": "Ti", "note": "Its own record lists a doubt. The cell that is listed as the polar phase is strongly distorted, and lies 38% of the way to the tetragonal phase.", "r²SCAN+rVV10": 3.63, "r²SCAN": 3.66, "PBEsol": 3.16, "LDA": 3.14, "HSE06": 4.89}, {"member": "Sn", "r²SCAN+rVV10": 4.27, "r²SCAN": 4.31, "PBEsol": 3.59, "LDA": 3.6, "HSE06": 5.38}], "agreement": {"margin": 0.03, "all methods": {"on_each_member's_sign": {"agree": 3, "disagree": 0}, "on_each_pair's_order": {"agree": 3, "disagree": 0}}, "r²SCAN against r²SCAN+rVV10": {"on_each_member's_sign": {"agree": 3, "disagree": 0}, "on_each_pair's_order": {"agree": 3, "disagree": 0}, "mean_difference": 0.0367, "mean_absolute_difference_as_percent_of_the_mean_size": 1.1, "mean_absolute_difference_in_changes_between_members_as_percent_of_their_mean_size": 0.5}, "PBEsol against r²SCAN+rVV10": {"on_each_member's_sign": {"agree": 3, "disagree": 0}, "on_each_pair's_order": {"agree": 3, "disagree": 0}, "mean_difference": -0.48, "mean_absolute_difference_as_percent_of_the_mean_size": 14.1, "mean_absolute_difference_in_changes_between_members_as_percent_of_their_mean_size": 20.0}, "LDA against r²SCAN+rVV10": {"on_each_member's_sign": {"agree": 3, "disagree": 0}, "on_each_pair's_order": {"agree": 3, "disagree": 0}, "mean_difference": -0.467, "mean_absolute_difference_as_percent_of_the_mean_size": 13.7, "mean_absolute_difference_in_changes_between_members_as_percent_of_their_mean_size": 22.1}, "HSE06 against r²SCAN+rVV10": {"on_each_member's_sign": {"agree": 3, "disagree": 0}, "on_each_pair's_order": {"agree": 3, "disagree": 0}, "mean_difference": 1.34, "mean_absolute_difference_as_percent_of_the_mean_size": 39.2, "mean_absolute_difference_in_changes_between_members_as_percent_of_their_mean_size": 27.2}}}, {"quantity": "the barrier to uniform reversal by the tetragonal structure, in meV per formula unit", "methods_and_checks": ["DFT, from structures that the learned potential PET-MAD proposed. Each semilocal functional has its own relaxations, and any other method is a single point on those of r²SCAN+rVV10. A barrier is its top over the starting state, so it leaves out the larger climb from any lower structure on the way. Barriers have no measured values. The nearest checks against measurements follow, for r²SCAN+rVV10. The steepest slope of a uniform reversal's energy against its polarisation, on the route where it's least, against the coercive fields along c of (111) HfO2 films with Ce, Y or Zr: 7.7 times as large on 5 values (mark 50%). This missed our marks. Films switch by nuclei and moving walls."], "members": [{"member": "Ce", "note": "Its own record lists a doubt. In LDA, the reversed state of the route by the tetragonal structure relaxed to a structure nearer to the tetragonal phase. In r²SCAN+rVV10 the band by the tetragonal structure passes through a structure 19 meV per formula unit below both polar states. The barrier that is given counts from the start, and the climb out of that structure is larger. The free path reaches the same state as the route by the tetragonal structure over a lower top whose rows are also in step, so that band's barrier may be only an upper bound. The rest of the free path needn't be uniform, though.", "r²SCAN": 4.3, "PBEsol": 12.0, "HSE06": 4.7}, {"member": "Ti", "note": "Its own record lists a doubt. The cell that is listed as the polar phase is strongly distorted, and lies 38% of the way to the tetragonal phase.", "r²SCAN": 19.9, "PBEsol": 19.2, "LDA": 19.6}, {"member": "Sn", "note": "Its own record lists a doubt. In r²SCAN+rVV10 the band by the tetragonal structure passes through a structure 19 meV per formula unit below both polar states. The barrier that is given counts from the start, and the climb out of that structure is larger.", "r²SCAN+rVV10": 8.0, "r²SCAN": 7.2, "PBEsol": 12.7, "LDA": 15.1}]}, {"quantity": "the barrier to uniform reversal across the cation planes, in meV per formula unit", "methods_and_checks": ["DFT, from structures that the learned potential PET-MAD proposed. Each semilocal functional has its own relaxations, and any other method is a single point on those of r²SCAN+rVV10. A barrier is its top over the starting state, so it leaves out the larger climb from any lower structure on the way. Barriers have no measured values. The nearest checks against measurements follow, for r²SCAN+rVV10. The steepest slope of a uniform reversal's energy against its polarisation, on the route where it's least, against the coercive fields along c of (111) HfO2 films with Ce, Y or Zr: 7.7 times as large on 5 values (mark 50%). This missed our marks. Films switch by nuclei and moving walls."], "members": [{"member": "Ce", "r²SCAN+rVV10": 138.0, "r²SCAN": 148.6, "PBEsol": 143.8, "LDA": 136.5, "HSE06": 169.0}, {"member": "Ti", "note": "Its own record lists a doubt. The cell that is listed as the polar phase is strongly distorted, and lies 38% of the way to the tetragonal phase.", "r²SCAN": 150.6, "PBEsol": 131.9, "LDA": 128.7, "HSE06": 168.2}, {"member": "Sn", "r²SCAN+rVV10": 145.1, "r²SCAN": 157.4, "PBEsol": 149.5, "LDA": 137.0, "HSE06": 177.3}]}, {"quantity": "the barrier on the lowest free path found, in meV per formula unit", "methods_and_checks": ["DFT, from structures that the learned potential PET-MAD proposed. Each semilocal functional has its own relaxations, and any other method is a single point on those of r²SCAN+rVV10. A barrier is its top over the starting state, so it leaves out the larger climb from any lower structure on the way. On a free path the rows of atoms needn't reverse in step, so its barrier depends on the cell's size. The main method is r²SCAN+rVV10. The other methods have only the saddle that is highest in the main one. Barriers have no measured values. The nearest checks against measurements follow, for r²SCAN+rVV10. The steepest slope of a uniform reversal's energy against its polarisation, on the route where it's least, against the coercive fields along c of (111) HfO2 films with Ce, Y or Zr: 7.7 times as large on 5 values (mark 50%). This missed our marks. Films switch by nuclei and moving walls."], "members": [{"member": "Ce", "note": "Its rows are in step at its top. Its own record lists a doubt. In PET-MAD the free path passes through a structure 10 meV per formula unit below both polar states. The barrier that is given counts from the start, and the climb out of that structure is larger. On the free path HSE06 has only a point at the r²SCAN+rVV10 top, and is much lower there. Its own top may lie elsewhere on that path and be higher.", "r²SCAN+rVV10": 2.6, "r²SCAN": 1.3, "PBEsol": 5.2, "LDA": 7.1, "HSE06": 0.4}, {"member": "Ti", "note": "Its own record lists a doubt. The cell that is listed as the polar phase is strongly distorted, and lies 38% of the way to the tetragonal phase.", "r²SCAN": 0.5, "PBEsol": 1.4, "HSE06": 0.8}, {"member": "Sn", "note": "Its own record lists a doubt. In PET-MAD the free path passes through a structure 11 meV per formula unit below both polar states. The barrier that is given counts from the start, and the climb out of that structure is larger.", "r²SCAN+rVV10": 2.5, "r²SCAN": 1.5, "PBEsol": 5.1, "LDA": 6.9, "HSE06": 1.2}]}, {"quantity": "the polarisation that reverses by the tetragonal structure, in μC/cm²", "methods_and_checks": ["DFT, from structures that the learned potential PET-MAD proposed. Each semilocal functional has its own relaxations, and any other method is a single point on those of r²SCAN+rVV10. The nearest checks against measurements follow, for r²SCAN+rVV10. The polarisation by the tetragonal route, against spontaneous ones inferred from Y-doped HfO2 films: 12% off on 3 values (mark 20%). This met our marks. That polarisation, against √3 times the remanent one of (111) HfO2 films with Ce, Y or Zr: 2.1 times as large on 5 values (mark 20%); the changes are 46% off; 2 of 2 go the right way. This missed our marks. A remanent value counts only the part of a film that is polar and switches."], "members": [{"member": "Ce", "note": "Its own record lists a doubt. In LDA, the reversed state of the route by the tetragonal structure relaxed to a structure nearer to the tetragonal phase.", "r²SCAN+rVV10": 40.9, "r²SCAN": 39.0, "PBEsol": 43.0}, {"member": "Ti", "note": "Its own record lists a doubt. The cell that is listed as the polar phase is strongly distorted, and lies 38% of the way to the tetragonal phase.", "r²SCAN": 37.6, "PBEsol": 42.8, "LDA": 44.9}, {"member": "Sn", "r²SCAN+rVV10": 41.5, "r²SCAN": 38.8, "PBEsol": 43.7, "LDA": 46.1}]}, {"quantity": "the polarisation that reverses across the cation planes, in μC/cm²", "methods_and_checks": ["DFT, from structures that the learned potential PET-MAD proposed. Each semilocal functional has its own relaxations, and any other method is a single point on those of r²SCAN+rVV10. The nearest checks against measurements follow, for r²SCAN+rVV10. The polarisation by the tetragonal route, against spontaneous ones inferred from Y-doped HfO2 films: 12% off on 3 values (mark 20%). This met our marks. That polarisation, against √3 times the remanent one of (111) HfO2 films with Ce, Y or Zr: 2.1 times as large on 5 values (mark 20%); the changes are 46% off; 2 of 2 go the right way. This missed our marks. A remanent value counts only the part of a film that is polar and switches."], "members": [{"member": "Ce", "r²SCAN+rVV10": 73.6, "r²SCAN": 75.4, "PBEsol": 73.0, "LDA": 72.6}, {"member": "Ti", "note": "Its own record lists a doubt. The cell that is listed as the polar phase is strongly distorted, and lies 38% of the way to the tetragonal phase.", "r²SCAN": 79.9, "PBEsol": 76.9, "LDA": 77.1}, {"member": "Sn", "r²SCAN+rVV10": 80.2, "r²SCAN": 81.6, "PBEsol": 78.3, "LDA": 78.3}]}]}